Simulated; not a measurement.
{"formula": "Ca3MgTe4", "space_group": "Cmmm", "property": "electric field gradients and quadrupole couplings", "method": {"name": "r²SCAN+rVV10", "program": "dft", "known_error": "In our tests on 74 crystals, 83 quadrupole couplings of various elements lay typically 10% from the measured ones, and within 25% four times in five, though small ones can be far off."}, "notes": ["The gradients are for atoms at rest. Vzz is the tensor's principal value of largest size. A coupling is the size of eQVzz/h, for the isotope's tabulated quadrupole moment Q (Stone, IAEA, INDC(NDS)-0833, 2021). A site's number counts its element's sites in the structure's order.", "Spin–orbit coupling is left out, which can move the gradients at and beside Te. In our tests it moved some heavy elements' by next to nothing, and Bi's in Bi₂Se₃ by over half.", "The remaining notes are on the crystal's structure and ground state.", "The gap in r²SCAN+rVV10 is typically 20 to 30% too narrow, by our tests.", "With spin–orbit coupling a gap in r²SCAN+rVV10 is usually too narrow, so it needn't be nearer the real one than the gap without."], "caution": "Some of these results are doubtful; see the notes after them.", "structure": {"cell": {"a": 8.832, "b": 12.506, "c": 4.417}, "sites": [["Ca", "2a", 0, 0, 0], ["Ca", "4f", 0.25, 0.25, 0.5], ["Mg", "2b", 0.5, 0, 0], ["Te", "4h", 0.2632, 0, 0.5], ["Te", "4i", 0, 0.2558, 0]], "relaxed_in": "r²SCAN+rVV10", "starting_structure": "a calculated one, made by putting other elements into a structure from the Materials Project or the Crystallography Open Database and relaxing it with the learned potential PET-OMat"}, "values": {"sites": {"Ca1": {"Vzz_1e21_V_per_m2": 0.12, "asymmetry": 0.82, "isotope": "43Ca", "quadrupole_coupling_size_MHz": 0.118, "highest_NQR_line_MHz": 0.024}, "Ca2": {"Vzz_1e21_V_per_m2": 0.18, "asymmetry": 0.79, "isotope": "43Ca", "quadrupole_coupling_size_MHz": 0.178, "highest_NQR_line_MHz": 0.036}, "Mg": {"Vzz_1e21_V_per_m2": -0.106, "asymmetry": 0.58, "Vzz_axis": "along c", "isotope": "25Mg", "quadrupole_coupling_size_MHz": 0.509, "highest_NQR_line_MHz": 0.144}, "Te1": {"Vzz_1e21_V_per_m2": -8.72, "asymmetry": 0.21}, "Te2": {"Vzz_1e21_V_per_m2": 8.25, "asymmetry": 0.0}}}, "ground_state": {"method": "r²SCAN+rVV10", "program": "dft", "energy_above_hull_meV_per_atom": 30, "magnetic_order": "none"}, "notes_on_the_results": {"notes": ["Where the asymmetry is near 1, Vzz's sign and axis say little."]}, "run_times": {"this_property": ["r²SCAN+rVV10 single point with electric field gradients (8 atoms, 144 k-points): 16 s on 4 vCPUs (AMD EPYC)."]}}